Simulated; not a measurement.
{"formula": "Pd7AgGe2", "space_group": "I4/mmm", "property": "orbital make-up of the electronic states", "method": {"name": "r²SCAN, with Löwdin's projections of the states", "program": "our DFT code", "known_error": "In our tests on 61 crystals, our DFT code and VASP agreed within 0.05 eV on a centre and 1 point on a share nine times in ten, but another choice of orbitals often changes a share by 10 to 60% of itself, and typically moves a centre by 0.1 eV, or by 0.3 for an early metal's d and 0.7 for a metal's p."}, "notes": ["Our DFT code projects the states on free atoms' orbitals, made orthogonal by Löwdin's method, and our own script averages over energy, so counts and shares are approximate.", "A shell's centre is the mean energy of the middle 80% of its filled states, over all its element's atoms, and its marks are the means around their 10% and 90% points. Its count includes its share of the bonds, so a formally empty shell has one too.", "Energies are from the Fermi level, and states are counted down to −12 eV, or −17 for Ge 4s and Ge 4p. A shell may have gaps between its marks, so its centre is a mean and needn't be a level. Weight in a distant band can pull a mark far out, and the centre too.", "Densities of states are of both spins, and are converged to about 5%, except beside narrow peaks and in dips. Those at the Fermi level are averaged over about 0.1 eV, so beside a steep edge they take in its tail.", "The rest of the states lies in shells that aren't named, such as most elements' outer s, or in no orbital, as between the atoms. Most metals' empty p shells aren't projected on, so their neighbours' counts and shares take in part of that weight."], "structure": {"cell": {"a": 4.029, "c": 19.73}, "sites": [["Pd", "2a", 0, 0, 0], ["Pd", "4d", 0, 0.5, 0.25], ["Pd", "8g", 0, 0.5, 0.1013], ["Ag", "2b", 0, 0, 0.5], ["Ge", "4e", 0, 0, 0.1728]], "relaxed_in": "r²SCAN", "starting_structure": "a calculated one from the Alexandria database"}, "values": {"filled_shells": {"Pd 4d": {"electrons_per_atom": 9.3, "centre_eV": -2.87, "lower_mark_eV": -5.0, "upper_mark_eV": -1.1}, "Ag 4d": {"electrons_per_atom": 9.8, "centre_eV": -4.16, "lower_mark_eV": -5.1, "upper_mark_eV": -1.9}, "Ge 4s": {"electrons_per_atom": 1.4, "centre_eV": -9.53, "lower_mark_eV": -10.6, "upper_mark_eV": -2.6}, "Ge 4p": {"electrons_per_atom": 2.6, "centre_eV": -4.38, "lower_mark_eV": -5.9, "upper_mark_eV": -1.1}}, "states_at_the_fermi_level_per_eV_per_atom": 0.31, "mean_states_per_eV_per_atom_in_ranges_from_the_fermi_level": {"−1.5 to 0 eV": 1.0, "−0.3 to 0 eV": 0.34, "0 to 0.3 eV": 0.28, "0 to 1.5 eV": 0.34}, "shares_at_the_fermi_level_percent": {"Pd 4d": 48, "Ge 4p": 23, "Ge 4s": 5, "Ag 4d": 4, "the rest": 21}, "states_at_the_fermi_level_per_eV_per_atom_of_its_element": {"Pd 4d": 0.21, "Ag 4d": 0.11, "Ge 4s": 0.071, "Ge 4p": 0.35}}, "ground_state": {"method": "r²SCAN", "program": "our DFT code", "energy_above_hull_meV_per_atom": 33, "magnetic_order": "none"}, "notes_on_the_results": {"notes": ["Within 1.5 eV of the Fermi level the density of states, per eV and atom and averaged over about 0.1 eV, is highest (1.88) at −1.40 eV. Within 1.5 eV of the Fermi level it is lowest (0.28) at +0.30 eV."]}, "run_times": {"this_property": ["Our DFT code, r²SCAN single point with density of states (10 atoms, 9×9×9 k-mesh, 17×17×17 k-mesh for the density of states): 31 s on 16 vCPUs (AMD EPYC)."]}}